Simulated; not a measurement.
{"film": "Ru", "face": "Ru(0001)", "precursor": "Ru(acac)3", "co_reactants": ["O2", "CH3OH"], "abbreviations": {"Hacac": "acetylacetone (enol), C5H8O2", "acac": "acetylacetonate, C5H7O2"}, "about": "A calculated cycle of thermal atomic layer deposition (ALD), in growth on one face of the film itself, so it says nothing of nucleation on another material. Its values are calculated, and use a measurement only where they say so. The precursor and the process may never have been tried, and volatility wasn't calculated. * marks an adsorbed species, (g) a gas and (s) a solid. Formulas show which atoms are joined, and no multiple bonds.", "caveat": "In rev-vdW-DF2's tests of this slab with Cl, CO and an adatom, a finer k-mesh than the energies' moved an energy of adsorption by up to 0.01 eV (0.5%), a wider cell (where the site was the same) by 0.01 eV (0.6%), and more held layers by 0.07 eV (3.3%), where the percentages are of those energies' mean size.", "series": ["Thermal ALD on Ru(0001) with O2 and then CH3OH, in which the metal's precursor changes", "Thermal ALD on Ru(0001) from Ru(acac)3, in which the co-reactant changes", "Thermal ALD from Ru(acac)3 and O2 and then CH3OH, in which the film or its face changes"], "conditions": "Ru(acac)3 at 10 Pa for 2 s, then O2 at 100 Pa for 10 s, then CH3OH at 100 Pa for 10 s, each followed by 5 s in vacuum.", "method": {"slab": "The slab was cut from the crystal at rev-vdW-DF2's lattice (a = 2.711, c = 4.276 Å), and is 6.4 Å thick, with its lowest 50% of atoms held.", "dft": "Plane-wave PAW DFT in our DFT code. Each adsorbed fragment and each step was calculated alone on a slab about 11 to 14 Å wide. Learned potentials proposed poses and paths, and rev-vdW-DF2 gave the structures and the adsorbates' harmonic vibrations. r²SCAN+rVV10, optB88-vdW and RPBE are single points on those. optB88-vdW is close kin to rev-vdW-DF2, so their agreement shows little. RPBE has no dispersion, and can leave a molecule unbound on those structures, which acts as a false barrier to its landing, so its kinetics means little for bulky precursors.", "network": "The steps were listed by rule: the loss of each ligand, the scissions of small fragments, chosen transfers of H and of ligands, and the ways to volatile products. A step outside that list may be faster. A metal complex or silane that any of our cycles doses is taken only in the pose in which it lands, even where a step makes it on the face. Some have a form that is lower by 0.2 to about 2 eV, so such a step can be far too slow. A larger ligand breaks down only by the one or two routes that a rough search with the learned potential PET-MAD found easiest, and takes H in one order. That choice matters: for one Ru precursor, adding other cycles' carbon fragments cut the growth 7 to 600 times, and the precursor's own deposition thousands of times.", "rates": "Harmonic transition-state theory, on the adsorbates' own modes less a saddle's lowest, with those under 50 cm⁻¹ raised to that, and ideal gases with their full entropy. There's no tunnelling, and equivalent paths count once. Diffusion and a molecule's landing in its adsorbed state are assumed to have no barrier. An atom joins or leaves a solid, with no barrier, as a bare adatom. On a flat face a lone one usually lies well above the solid, so the last ligand may leave more easily at a real step or island. A metal atom can also do so with one of the face's O, as at a kink, and in a further run with one halogen. Either can give etching, which may or may not be real. Where DFT's layers of a compound film's own elements, or of Al or Zn, gather into islands, atoms also pass straight between those and the solids, which can speed etching as well as growth, though a step's values are a lone adatom's. Other atoms first have to leave theirs.", "simulation": "Our own mean-field rate equations, with 15 sites a nm² and nothing fitted to measurements, ran from the clean face for up to 100 cycles. Residues can go on building up for thousands, so even a growth that isn't marked as still changing may later fall, or stop. By-products never return, one with a metal, Si or B but no C or H leaves no faster than its vapour pressure in that functional allows (where it isn't also a reactant, and the calculated solids and 100 Pa of O2 can make it up; RPBE's is often many powers of ten above the others', and can give false etching), and the face keeps its structure. In a cycle, residues stay on top and block the face, and a solid that their chemical potentials favour is only noted. The precursor was also run by itself, on the steps that all its cycles on this face share, and once more with its metal's carbides, nitrides, oxides and phosphides free to grow and one atomic layer of the film within reach. Any carbon of its own can also become graphite, with no barrier, in a third such run, and in no other. In those three its own O, and its N except on a nitride, are crowded as its other fragments are. No other solid has a surface of its own, so the model can miss the growth of an oxide that ends a real window. The cycles ended sooner only where they repeated exactly, or were very slow to integrate. Any others are marked as still changing if their deposit varied by over 5% plus 0.005 atoms a nm² in the last 30, unless they swing. A swing's mean can depend on the time steps. Bare foreign adatoms that are under 1e-20 a site name no solid, unless the face also holds islands of them, or bare carbon chains.", "crowding": "A fragment's binding weakens as in DFT's layers of it, or of one with the same two or more atoms other than H, and steeply beyond the densest, which a small cell can make too sharp for a large ligand. Any other, and NH3, is raised by the layer's spreading pressure times its van der Waals footprint, and if it's volatile by at most its binding. Any attraction in DFT's layers is left out, unless single atoms gather into islands. A gas with a calculated vapour pressure counts as volatile above 1e-4 Pa, a sharp switch that can itself start or stop the growth. Only this cycle's own layers lend their curves, so another cycle on this face may crowd the same fragment differently. A molecule that may lie on top of the layer takes almost no room, so one that evaporates slowly can pile up past a layer. A metal complex's saddle is raised as its reactants are, and any other by the mean of its two sides. There are no hydrogen bonds between unlike species, so NH3 and H2O are hindered too much. In 5678 of our rev-vdW-DF2 calculations of a fragment or a saddle in a layer of another, made after this rule was chosen, the mean rise was 0.52 eV, and 0.80 eV by this rule, whose mean error was 0.50 eV (77% of the rises' mean size). 40% of those layers were of O, CO, Cl or F, and 75% on pure metals. A full layer can jam, since a step's products need their whole size in it, which can give a false lack of growth. Growth can be very sensitive to those sizes: making one residue 7% smaller cut one cycle's a hundredfold, and giving fragments that differ only in H their own sizes, in place of one, moved some onsets by over 200 K, in several functionals alike. The model also assumes that H crowds only H, that bare metal atoms crowd only each other, that a co-reactant's own O, N, halogen, Si, B, Al or Zn species crowd only each other (but for O beside a halide or oxide precursor), and that all the rest crowd each other. In DFT's layers those groups do crowd each other. The assumption stands in for a real layer's defects and for reactions on top of it, so the groups' amounts can add up to more than a real face holds. One further run has a single group. Where a layer was calculated in two cells, and its lone fragment binds more strongly in the wider one than in the narrower, that gain is left out, as is any smaller repulsion."}, "checks_against_measurements": ["This model missed our pass mark against published processes (70% of each outcome right, and temperatures within 50 K, better than guessing their median and 75% in order). So did an earlier version, whose cases guided its changes. It ran at its own doses, on flat faces, and is fitted to no case, but wasn't built blind to any. Growth counted, self-limited or not, at any temperature that the paper tried, unless one foreign solid stayed favoured. The figures are rev-vdW-DF2's. Its new cases are too few for a pass. Of 6 processes that grew the metal, it grew it in 3, but all of those are just old cases with one more dose. In 6 that grew an oxide or a nitride, it grew no metal, but nothing else either. For 7 precursors, its temperatures of decomposition were a mean 219 K from the published ones (42% of the absolute temperature; +162 K with its sign), or 120 K (23%; +40 K) if their carbon can become graphite, against 85 K for guessing their median. Many of the published ones are only upper bounds, and one is disputed. On the old cases, which are no test of the changes, it grew the metal in 19 of the 24 that did (RPBE in 4, and rev-vdW-DF2 in 2 if every adsorbate crowds every other), and wrongly in 3 of the 11 that didn't. It was off by 78 K (16%; +58 K) in 18 lowest reported temperatures of growth, against 47 K for guessing, and by 267 K (50%; +255 K) in 8 of decomposition, or 126 K (24%; +37 K) with graphite, against 86 K. Temperatures outside 50 to 650 °C count as those ends, and without graphite 9 of the 15 precursors didn't decompose below 650 °C. Most of the processes that grew the metal burn the ligands of Ru, Rh or Ir, and none confirms the model's growth from a chloride, or of a silicide or an aluminide.", "Against the tabulated enthalpies of 26 whole reactions of 12 precursors (halides, carbonyls and RuO₄), for each molecule of precursor, the mean absolute error was 1.57 eV (47% of the mean size) in rev-vdW-DF2, 1.59 (47%) in r²SCAN+rVV10, 1.94 (57%) in optB88-vdW and 1.76 (52%) in RPBE. Every one was too far uphill in every method, so the methods' spread doesn't show this error. VASP repeated three of them in all but RPBE, and was a further 0.05 to 0.36 eV uphill (2% to 13% of the error). In rev-vdW-DF2, 93 differences between them of over 0.3 eV (5.1 on average) were 15% off, and 95% had the right sign. So rev-vdW-DF2 missed our pass mark (0.5 eV and 15%). For 3 that burn two precursors' ligands, the mean absolute error was 5.53 eV (8.9% of the mean size) in rev-vdW-DF2, 4.46 (7.1%) in r²SCAN+rVV10, 5.67 (9.1%) in optB88-vdW and 4.88 (7.8%) in RPBE. So rev-vdW-DF2 missed our pass mark (the same).", "Against 15 barriers of small molecules on Ru, Rh, Ir and NiAl, derived from measurements (three are those of functionals that match molecular beams, one of them RPBE), the mean absolute error was 0.41 eV (46% of the mean size) in rev-vdW-DF2, 0.50 (55%) in r²SCAN+rVV10, 0.35 (39%) in optB88-vdW and 0.16 (18%) in RPBE. On average rev-vdW-DF2 put the 7 from the gas 0.56 eV (77%) too low, the 5 splittings on the surface 0.29 eV (31%) too low and the 3 recombinations 0.28 eV (22%) too high. In rev-vdW-DF2, 29 differences between them of over 0.2 eV (0.87 on average) were 58% off, and 86% had the right sign. So rev-vdW-DF2 missed our pass mark (0.2 eV and 25%, with differences under 50% off and 85% right in sign). RPBE met it. Trends between faces are barely tested. No measured case had a halogen, a precursor or a large ligand, or was on Mo or a silicide.", "Against 9 binding energies of H, O and small molecules on Ru, Rh and Ir, derived from measurements, the mean absolute error was 0.33 eV (29% of the mean size) in rev-vdW-DF2, 0.49 (43%) in r²SCAN+rVV10, 0.33 (29%) in optB88-vdW and 0.29 (25%) in RPBE. In rev-vdW-DF2, all of them were too strong. RPBE's error is mostly that of NH₃ and two alkanes, which it binds too weakly or not at all. In rev-vdW-DF2, 7 differences between them of over 0.2 eV (0.61 on average) were 25% off, and 100% had the right sign. So rev-vdW-DF2 missed our pass mark (0.2 eV and 25%, with differences under 50% off and 85% right in sign). Trends between faces are barely tested. No measured case had a halogen, a precursor or a large ligand, or was on Mo or a compound."], "this_network": {"fragments": 67, "steps": {"with a saddle": 125, "with no saddle on their lowest proposed path": 3, "with an estimated top": 2}, "layers": 11}, "how_steps_are_given": "Each functional's list is the reaction energy and the barrier (electronic, in eV), and log10 of the rate constant per second at 200, 300 and 400 °C. All are for the bare face, and count from reactants that lie apart, so crowding changes them. A rate is the constant times each reactant's coverage, and a landing's is for one site at its dose's pressure. The bonds and the prefactor are rev-vdW-DF2's, and the prefactor goes with the electronic barrier at 300 °C. The lists of fastest steps rank only scissions, chosen transfers and desorption, and not additions or most other reverse steps, which may be faster.", "cycle": {"simulation": "rev-vdW-DF2's at 300 °C", "outcome": "self-limited growth", "its last cycle's balance for each Ru atom, to two figures, without traces but with side reactions, which an endless supply of gas can make huge": "Ru(acac)3(g) + 160 CH3OH(g) + 16 O2(g) → Ru(s) + 23 CO2(g) + 160 CO(g) + 340 H2(g) + 0.061 H2O(g)", "route": "One closed route along that cycle's net flows, for one unit of Ru. Others run beside it, so its net reaction needn't be the balance. On balance this route takes up no CH3OH.", "net": {"reaction": "Ru(acac)3(g) + 9 O2(g) → Ru(s) + 9 CO2(g) + 6 CO(g) + 21/2 H2(g)", "electronic energy, and free energy at 200, 300 and 400 °C with each gas at 1 bar, in eV": {"rev-vdW-DF2": [-26.36, -38.36, -40.4, -42.46], "r²SCAN+rVV10": [-24.29, -36.29, -38.33, -40.38], "optB88-vdW": [-26.71, -38.71, -40.75, -42.81], "RPBE": [-27.98, -39.99, -42.02, -44.08]}, "agreement": "The functionals agree on the sign at 300 °C, where they differ by up to 3.69 eV, or 9% of its mean size.", "by_other_methods": {"about": "Enthalpy at 298 K, partly from measurement. The gases and the solid's free atoms are in each method, in Gaussians, with rev-vdW-DF2's vibrations. The atoms condense by their elements' measured enthalpies of sublimation (CRC Handbook, 2000), and a compound forms from its elements in rev-vdW-DF2. It has no spin–orbit coupling, whose lowering of a heavy atom would put deposition further downhill. No rate or simulation uses it. Against the tabulated enthalpies of 12 reductions of gaseous halides and oxides by H₂, the mean absolute error was 0.46 eV (20% of the mean size) in ωB97M-V, 0.55 (23%) in ωB97M(2) and 0.35 (15%) in CCSD(T). So ωB97M-V missed our pass mark (0.5 eV and 15%). On the 26 reactions by which the slabs' methods were checked, the mean absolute error was 0.72 eV (21% of the mean size) in ωB97M-V, 0.85 (25%) in ωB97M(2) and 0.32 (9.4%) in CCSD(T). On the 3 that burn ligands, the mean absolute error was 1.68 eV (2.7% of the mean size) in ωB97M-V, 1.68 (2.7%) in ωB97M(2) and 0.32 (2.1%) in CCSD(T) (on the 1 that gave a value). No scored case had Rh or Ir.", "enthalpy_at_25_°C_eV": {"ωB97M-V": -31.32, "ωB97M(2)": -31.59}}}, "doses": [{"dose": "Ru(acac)3", "sum": "Ru(acac)3(g) → Ru(s) + 6 CO(g) + 21/2 H2(g) + 3 C2* + 3 C*", "steps": [{"step": "Ru(acac)3(g) → Ru(acac)3*", "rev-vdW-DF2": [-3.3, 0.0, 3.6, 3.6, 3.5], "r²SCAN+rVV10": [-3.88, 0.0, 3.6, 3.6, 3.5], "optB88-vdW": [-3.23, 0.0, 3.6, 3.6, 3.5], "RPBE": [1.01, 1.01, -16.8, -15.0, -13.7]}, {"step": "Ru(acac)3* → Ru(CH3C(O)CHC(CH2)O)(acac)2* + H*", "rev-vdW-DF2": [-1.77, 0.24, 11.6, 11.9, 12.0], "r²SCAN+rVV10": [-2.25, 0.13, 12.8, 12.8, 12.8], "optB88-vdW": [-1.5, 0.34, 10.5, 10.9, 11.3], "RPBE": [-0.39, 0.28, 11.2, 11.5, 11.7], "bonds_at_the_saddle": "C–H 1.42 Å", "log10_prefactor": 14.0}, {"step": "Ru(CH3C(O)CHC(CH2)O)(acac)2* → Ru(acac)2* + CH3C(O)CHC(CH2)O*", "rev-vdW-DF2": [-0.54, 0.59, 7.0, 8.1, 8.9], "r²SCAN+rVV10": [-0.44, 0.82, 4.5, 6.1, 7.2], "optB88-vdW": [-0.43, 0.57, 7.3, 8.3, 9.1], "RPBE": [-0.67, 0.37, 9.4, 10.1, 10.6], "bonds_at_the_saddle": "Ru–O 2.77 Å", "log10_prefactor": 13.3}, {"step": "Ru(acac)2* → Ru(CH3C(O)CHC(CH2)O)(acac)* + H*", "rev-vdW-DF2": [-0.67, 0.23, 11.9, 12.1, 12.3], "r²SCAN+rVV10": [-0.81, 0.16, 12.7, 12.8, 12.9], "optB88-vdW": [-0.61, 0.32, 11.0, 11.3, 11.6], "RPBE": [-0.55, 0.34, 10.7, 11.1, 11.4], "bonds_at_the_saddle": "C–H 1.40 Å", "log10_prefactor": 14.1}, {"step": "Ru(CH3C(O)CHC(CH2)O)(acac)* → Ru(acac)* + CH3C(O)CHC(CH2)O*", "note": "Its top is the highest of several saddles.", "rev-vdW-DF2": [0.34, 1.27, 0.2, 2.5, 4.1], "r²SCAN+rVV10": [0.42, 1.4, -1.2, 1.3, 3.1], "optB88-vdW": [0.26, 1.33, -0.4, 2.0, 3.7], "RPBE": [-0.86, 1.04, 2.6, 4.5, 5.8], "bonds_at_the_saddle": "Ru–O 2.94 Å", "log10_prefactor": 13.6}, {"step": "Ru(acac)* → Ru(CH3C(O)CHC(CH2)O)* + H*", "rev-vdW-DF2": [-0.72, 0.23, 10.7, 10.9, 11.0], "r²SCAN+rVV10": [-0.91, 0.08, 12.4, 12.2, 12.1], "optB88-vdW": [-0.56, 0.43, 8.6, 9.2, 9.5], "RPBE": [0.11, 1.06, 1.9, 3.6, 4.8], "bonds_at_the_saddle": "C–H 1.39 Å", "log10_prefactor": 12.9}, {"step": "Ru(CH3C(O)CHC(CH2)O)* → Ru* + CH3C(O)CHC(CH2)O*", "rev-vdW-DF2": [-0.05, 0.51, 7.1, 8.0, 8.7], "r²SCAN+rVV10": [-0.1, 0.51, 7.1, 8.0, 8.7], "optB88-vdW": [0.04, 0.51, 7.1, 8.0, 8.7], "RPBE": [0.18, 0.55, 6.7, 7.7, 8.4], "bonds_at_the_saddle": "Ru–O 2.33 Å", "log10_prefactor": 12.5}, {"step": "CH3C(O)CHC(CH2)O* → CH2C(O)CHC(CH2)O* + H*", "times": "3", "rev-vdW-DF2": [-0.6, 0.17, 11.9, 12.1, 12.2], "r²SCAN+rVV10": [-0.65, 0.18, 11.8, 12.0, 12.1], "optB88-vdW": [-0.53, 0.25, 11.0, 11.3, 11.5], "RPBE": [-0.47, 0.27, 10.9, 11.2, 11.4], "bonds_at_the_saddle": "C–H 1.44 Å", "log10_prefactor": 13.5}, {"step": "CH2C(O)CHC(CH2)O* → CH2C(O)CHC(CH)O* + H*", "times": "3", "rev-vdW-DF2": [0.43, 0.96, 4.6, 6.2, 7.2], "r²SCAN+rVV10": [0.42, 0.98, 4.4, 6.0, 7.1], "optB88-vdW": [0.56, 1.09, 3.3, 5.0, 6.3], "RPBE": [0.59, 1.13, 2.9, 4.7, 6.0], "bonds_at_the_saddle": "C–H 1.65 Å", "log10_prefactor": 14.6}, {"step": "CH2C(O)CHC(CH)O* → CH2C(O)CHC(C)O* + H*", "times": "3", "rev-vdW-DF2": [-0.2, 0.45, 9.4, 10.1, 10.6], "r²SCAN+rVV10": [-0.29, 0.41, 9.9, 10.5, 10.9], "optB88-vdW": [-0.16, 0.5, 8.9, 9.7, 10.2], "RPBE": [-0.2, 0.45, 9.4, 10.1, 10.5], "bonds_at_the_saddle": "C–H 1.62 Å", "log10_prefactor": 14.0}, {"step": "CH2C(O)CHC(C)O* → CH2C(CH)O* + CCO*", "times": "3", "rev-vdW-DF2": [0.13, 0.92, 5.1, 6.7, 7.9], "r²SCAN+rVV10": [0.21, 1.06, 3.6, 5.5, 6.9], "optB88-vdW": [0.12, 0.91, 5.2, 6.8, 8.0], "RPBE": [-0.25, 0.66, 7.9, 9.1, 9.9], "bonds_at_the_saddle": "C–C 1.93 Å", "log10_prefactor": 14.9}, {"step": "CH2C(CH)O* → CH2C(C)O* + H*", "times": "3", "rev-vdW-DF2": [-0.27, 0.37, 10.2, 10.7, 11.1], "r²SCAN+rVV10": [-0.33, 0.36, 10.3, 10.8, 11.2], "optB88-vdW": [-0.23, 0.41, 9.7, 10.3, 10.8], "RPBE": [-0.22, 0.41, 9.7, 10.3, 10.8], "bonds_at_the_saddle": "C–H 1.61 Å", "log10_prefactor": 14.0}, {"step": "CH2C(C)O* → CCO* + CH2*", "times": "3", "rev-vdW-DF2": [-0.27, 0.54, 8.8, 9.7, 10.3], "r²SCAN+rVV10": [-0.24, 0.63, 7.9, 9.0, 9.7], "optB88-vdW": [-0.24, 0.61, 8.1, 9.1, 9.8], "RPBE": [-0.49, 0.41, 10.3, 10.9, 11.3], "bonds_at_the_saddle": "C–C 1.91 Å", "log10_prefactor": 14.5}, {"step": "CCO* → CO* + C*", "times": "6", "rev-vdW-DF2": [-0.63, 0.38, 9.0, 9.6, 10.0], "r²SCAN+rVV10": [-0.81, 0.31, 9.7, 10.2, 10.6], "optB88-vdW": [-0.62, 0.43, 8.4, 9.2, 9.7], "RPBE": [-0.59, 0.44, 8.4, 9.1, 9.6], "bonds_at_the_saddle": "C–C 1.76 Å", "log10_prefactor": 13.0}, {"step": "CO* → CO(g)", "times": "6", "rev-vdW-DF2": [2.03, 2.03, -5.3, -1.7, 0.8], "r²SCAN+rVV10": [2.22, 2.22, -7.3, -3.4, -0.6], "optB88-vdW": [1.99, 1.99, -4.8, -1.3, 1.1], "RPBE": [1.65, 1.65, -1.2, 1.7, 3.7], "log10_prefactor": 16.2}, {"step": "CH2* → CH* + H*", "times": "3", "rev-vdW-DF2": [-0.59, 0.07, 12.9, 12.9, 13.0], "r²SCAN+rVV10": [-0.65, 0.06, 13.0, 13.0, 13.0], "optB88-vdW": [-0.57, 0.08, 12.7, 12.8, 12.8], "RPBE": [-0.55, 0.07, 12.8, 12.9, 12.9], "bonds_at_the_saddle": "C–H 1.50 Å", "log10_prefactor": 13.5}, {"step": "CH* + C* → CHC*", "times": "3", "rev-vdW-DF2": [0.3, 1.35, -1.4, 1.1, 2.9], "r²SCAN+rVV10": [0.41, 1.48, -2.8, 0.0, 1.9], "optB88-vdW": [0.32, 1.36, -1.5, 1.1, 2.8], "RPBE": [0.26, 1.31, -0.9, 1.5, 3.2], "bonds_at_the_saddle": "C–C 2.12 Å", "log10_prefactor": 13.0}, {"step": "CHC* → C2* + H*", "times": "3", "rev-vdW-DF2": [0.48, 1.31, 0.7, 2.9, 4.5], "r²SCAN+rVV10": [0.42, 1.31, 0.7, 2.9, 4.5], "optB88-vdW": [0.52, 1.35, 0.3, 2.6, 4.2], "RPBE": [0.55, 1.37, 0.0, 2.4, 4.0], "bonds_at_the_saddle": "C–H 1.60 Å", "log10_prefactor": 14.4}, {"step": "2 H* → H2*, with no saddle by assumption", "times": "21/2", "note": "Many starts of H2* fell apart as they relaxed on the learned potential PET-MAD, so the simulation lets it split and rejoin with no saddle, beside any path that has one. DFT didn't test that.", "reaction_energy_eV": {"rev-vdW-DF2": 0.71, "r²SCAN+rVV10": 0.77, "optB88-vdW": 0.67, "RPBE": 0.66}}, {"step": "H2* → H2(g)", "times": "21/2", "rev-vdW-DF2": [0.52, 0.52, 9.1, 9.9, 10.5], "r²SCAN+rVV10": [0.69, 0.69, 7.3, 8.5, 9.3], "optB88-vdW": [0.44, 0.44, 9.9, 10.6, 11.1], "RPBE": [0.28, 0.28, 11.6, 12.0, 12.3], "log10_prefactor": 14.5}, {"step": "Ru* → Ru(s)", "reaction_energy_eV": {"rev-vdW-DF2": -1.34, "r²SCAN+rVV10": -1.37, "optB88-vdW": -1.26, "RPBE": -1.24}}]}, {"dose": "O2", "sum": "9 O2(g) + 3 C2* + 3 C* → 9 CO2(g)", "steps": [{"step": "O2(g) → O2*", "times": "9", "rev-vdW-DF2": [-1.0, 0.0, 5.2, 5.1, 5.1], "r²SCAN+rVV10": [-0.82, 0.0, 5.2, 5.1, 5.1], "optB88-vdW": [-1.02, 0.0, 5.2, 5.1, 5.1], "RPBE": [-0.36, 0.0, 5.2, 5.0, 4.7]}, {"step": "O2* → 2 O*, with no saddle by assumption", "times": "9", "note": "Many starts of O2* fell apart as they relaxed on the learned potential PET-MAD, so the simulation lets it split and rejoin with no saddle, beside any path that has one. DFT didn't test that.", "reaction_energy_eV": {"rev-vdW-DF2": -5.12, "r²SCAN+rVV10": -5.59, "optB88-vdW": -5.11, "RPBE": -4.73}}, {"step": "C2* + O* → CCO*", "times": "3", "rev-vdW-DF2": [0.15, 2.1, -9.1, -5.2, -2.5], "r²SCAN+rVV10": [0.38, 2.34, -11.6, -7.3, -4.2], "optB88-vdW": [0.06, 2.11, -9.2, -5.3, -2.5], "RPBE": [-0.3, 2.02, -8.3, -4.5, -1.9], "bonds_at_the_saddle": "C–O 1.78 Å", "log10_prefactor": 13.3}, {"step": "CCO* → CO* + C*", "times": "3", "values": "as above"}, {"step": "C* + O* → CO*", "times": "6", "rev-vdW-DF2": [0.25, 2.28, -10.4, -6.1, -3.2], "r²SCAN+rVV10": [0.44, 2.51, -12.7, -8.1, -4.8], "optB88-vdW": [0.18, 2.3, -10.6, -6.3, -3.3], "RPBE": [-0.21, 2.21, -9.6, -5.5, -2.6], "bonds_at_the_saddle": "C–O 1.77 Å", "log10_prefactor": 13.9}, {"step": "CO* + O* → CO2*", "times": "9", "rev-vdW-DF2": [1.39, 1.67, -4.9, -1.8, 0.4], "r²SCAN+rVV10": [1.45, 1.85, -6.7, -3.3, -0.9], "optB88-vdW": [1.46, 1.68, -5.0, -1.9, 0.3], "RPBE": [1.5, 1.68, -4.9, -1.8, 0.3], "bonds_at_the_saddle": "O–C 1.69 Å", "log10_prefactor": 12.9}, {"step": "CO2* → CO2(g)", "times": "9", "rev-vdW-DF2": [0.5, 0.5, 10.9, 11.8, 12.4], "r²SCAN+rVV10": [0.74, 0.74, 8.3, 9.7, 10.6], "optB88-vdW": [0.45, 0.45, 11.4, 12.2, 12.8], "RPBE": [-0.37, 0.0, 13.0, 13.1, 13.1], "log10_prefactor": 16.2}]}]}, "competing_reactions": {"fastest_steps_of_each_reactant_and_ligand": {"Ru(acac)3*": [{"step": "Ru(acac)3* → Ru(CH3C(O)CHC(CH2)O)(acac)2* + H*", "values": "as above"}, {"step": "Ru(acac)3* → Ru(acac)2* + acac*", "note": "Its top is the highest of several saddles.", "rev-vdW-DF2": [-1.77, 0.41, 8.1, 8.9, 9.5], "r²SCAN+rVV10": [-1.97, 0.45, 7.7, 8.6, 9.2], "optB88-vdW": [-1.48, 0.37, 8.5, 9.3, 9.8], "RPBE": [-0.64, 0.32, 9.1, 9.8, 10.2], "bonds_at_the_saddle": "Ru–O 2.08 Å", "log10_prefactor": 12.5}, {"step": "Ru(acac)3* + H* → Ru(acac)2* + Hacac*", "note": "Its top isn't a converged saddle, but is held where a learned potential's was.", "rev-vdW-DF2": [-1.18, 1.11, 1.6, 3.7, 5.1], "r²SCAN+rVV10": [-1.3, 1.11, 1.7, 3.7, 5.2], "optB88-vdW": [-0.93, 1.08, 1.9, 3.9, 5.3], "RPBE": [-0.16, 0.96, 3.2, 5.0, 6.3], "log10_prefactor": 13.4}, {"step": "Ru(acac)3* → Ru(acac)3(g)", "rev-vdW-DF2": [3.3, 3.3, -12.5, -6.3, -1.9], "r²SCAN+rVV10": [3.88, 3.88, -18.7, -11.4, -6.3], "optB88-vdW": [3.23, 3.23, -11.8, -5.7, -1.4], "RPBE": [-1.01, 0.0, 13.0, 13.1, 13.1], "log10_prefactor": 22.7}], "O2*": [{"step": "O2* → 2 O*", "note": "Its lowest proposed path had no saddle. Any further barrier is the height of a pose on that path over the lowest one.", "rev-vdW-DF2": [-5.12, 0.0, 13.0, 13.1, 13.1], "r²SCAN+rVV10": [-5.59, 0.0, 13.0, 13.1, 13.1], "optB88-vdW": [-5.11, 0.0, 13.0, 13.1, 13.1], "RPBE": [-4.73, 0.0, 13.0, 13.1, 13.1], "log10_prefactor": 13.1}, {"step": "O2* → O2(g)", "rev-vdW-DF2": [1.0, 1.0, 5.8, 7.5, 8.7], "r²SCAN+rVV10": [0.82, 0.82, 7.7, 9.1, 10.1], "optB88-vdW": [1.02, 1.02, 5.5, 7.3, 8.5], "RPBE": [0.36, 0.36, 12.6, 13.1, 13.1], "log10_prefactor": 16.3}], "CH3OH*": [{"step": "acac* + CH3OH* → Hacac* + CH3O*", "rev-vdW-DF2": [-0.11, 0.16, 11.7, 11.7, 11.8], "r²SCAN+rVV10": [-0.1, 0.16, 11.7, 11.7, 11.8], "optB88-vdW": [-0.09, 0.13, 11.9, 11.9, 11.9], "RPBE": [0.02, 0.38, 9.3, 9.8, 10.1], "bonds_at_the_saddle": "O–H 1.18 Å, O–H 1.23 Å", "log10_prefactor": 13.1}, {"step": "CH3OH* → CH3OH(g)", "rev-vdW-DF2": [0.76, 0.76, 8.6, 9.8, 10.7], "r²SCAN+rVV10": [0.92, 0.92, 6.9, 8.5, 9.5], "optB88-vdW": [0.78, 0.78, 8.4, 9.6, 10.5], "RPBE": [0.12, 0.12, 13.0, 13.1, 13.1], "log10_prefactor": 16.5}, {"step": "CH3OH* → CH3O* + H*", "rev-vdW-DF2": [-0.69, 0.74, 7.1, 8.1, 8.8], "r²SCAN+rVV10": [-0.77, 0.8, 6.4, 7.5, 8.3], "optB88-vdW": [-0.65, 0.78, 6.6, 7.7, 8.5], "RPBE": [-0.46, 0.84, 6.0, 7.2, 8.0], "bonds_at_the_saddle": "O–H 1.43 Å", "log10_prefactor": 14.6}], "acac*": [{"step": "acac* → CH3C(O)CHC(CH2)O* + H*", "rev-vdW-DF2": [-0.54, 0.24, 12.0, 12.2, 12.4], "r²SCAN+rVV10": [-0.72, 0.12, 13.0, 13.1, 13.1], "optB88-vdW": [-0.45, 0.34, 11.0, 11.4, 11.7], "RPBE": [-0.41, 0.34, 11.0, 11.4, 11.7], "bonds_at_the_saddle": "C–H 1.43 Å", "log10_prefactor": 14.4}, {"step": "acac* + CH3OH* → Hacac* + CH3O*", "values": "as above"}, {"step": "acac* + O* → CH3C(O)CHC(CH2)O* + OH*", "rev-vdW-DF2": [0.19, 1.3, 1.2, 3.3, 4.8], "r²SCAN+rVV10": [0.09, 1.3, 1.2, 3.3, 4.8], "optB88-vdW": [0.24, 1.4, 0.1, 2.4, 4.0], "RPBE": [0.25, 1.36, 0.6, 2.8, 4.4], "bonds_at_the_saddle": "C–H 1.44 Å, H–O 1.39 Å", "log10_prefactor": 14.8}]}, "the_precursor_alone": {"about": "One dose and purge of the precursor on the clean face at 400 °C, in rev-vdW-DF2's simulation.", "gases_given_off_less_taken_up_per_nm2": {"H2(g)": 8.9, "CO(g)": 5.1, "Ru(acac)3(g)": -0.85}, "left_on_each_nm2": {"C2*": 2.9, "C*": 1.8}, "one_of_its_routes": "Ru(acac)3(g) → Ru(s) + 6 CO(g) + 21/2 H2(g) + 3 C2* + 3 C*", "steps": [{"step": "Ru(acac)3(g) → Ru(acac)3*", "values": "as above"}, {"step": "Ru(acac)3* → Ru(CH3C(O)CHC(CH2)O)(acac)2* + H*", "values": "as above"}, {"step": "Ru(CH3C(O)CHC(CH2)O)(acac)2* → Ru(acac)2* + CH3C(O)CHC(CH2)O*", "values": "as above"}, {"step": "Ru(acac)2* → Ru(CH3C(O)CHC(CH2)O)(acac)* + H*", "values": "as above"}, {"step": "Ru(CH3C(O)CHC(CH2)O)(acac)* → Ru(acac)* + CH3C(O)CHC(CH2)O*", "values": "as above"}, {"step": "Ru(acac)* → Ru(CH3C(O)CHC(CH2)O)* + H*", "values": "as above"}, {"step": "Ru(CH3C(O)CHC(CH2)O)* → Ru* + CH3C(O)CHC(CH2)O*", "values": "as above"}, {"step": "CH3C(O)CHC(CH2)O* → CH2C(O)CHC(CH2)O* + H*", "times": "3", "values": "as above"}, {"step": "CH2C(O)CHC(CH2)O* → CH2C(O)CHC(CH)O* + H*", "times": "3", "values": "as above"}, {"step": "CH2C(O)CHC(CH)O* → CH2C(O)CHC(C)O* + H*", "times": "3", "values": "as above"}, {"step": "CH2C(O)CHC(C)O* → CH2C(CH)O* + CCO*", "times": "3", "values": "as above"}, {"step": "CH2C(CH)O* → CH2C(C)O* + H*", "times": "3", "values": "as above"}, {"step": "CH2C(C)O* → CCO* + CH2*", "times": "3", "values": "as above"}, {"step": "CCO* → CO* + C*", "times": "6", "values": "as above"}, {"step": "CO* → CO(g)", "times": "6", "values": "as above"}, {"step": "CH2* → CH* + H*", "times": "3", "values": "as above"}, {"step": "CH* + C* → CHC*", "times": "3", "values": "as above"}, {"step": "CHC* → C2* + H*", "times": "3", "values": "as above"}, {"step": "2 H* → H2*, with no saddle by assumption", "times": "21/2", "values": "as above"}, {"step": "H2* → H2(g)", "times": "21/2", "values": "as above"}, {"step": "Ru* → Ru(s)", "values": "as above"}]}, "by_thermodynamics": {"about": "Each reactant's most favourable overall reaction by itself or with the film, whatever its rate, among the calculated solids and this network's gases, by rev-vdW-DF2's free energy at 300 °C.", "Ru(acac)3": {"reaction": "Ru(acac)3(g) → Ru(s) + 27/4 C(s) + 3 CO2(g) + 21/4 CH4(g)", "electronic energy, and free energy at 200, 300 and 400 °C with each gas at 1 bar, in eV": {"rev-vdW-DF2": [-4.47, -9.47, -10.4, -11.32], "r²SCAN+rVV10": [-4.12, -9.11, -10.05, -10.97], "optB88-vdW": [-4.3, -9.3, -10.24, -11.15], "RPBE": [-5.27, -10.27, -11.2, -12.12]}, "agreement": "The functionals agree on the sign at 300 °C, where they differ by up to 1.15 eV, or 11% of its mean size."}, "O2": {"reaction": "Ru(s) + O2(g) → RuO2(s)", "electronic energy, and free energy at 200, 300 and 400 °C with each gas at 1 bar, in eV": {"rev-vdW-DF2": [-3.52, -2.56, -2.37, -2.18], "r²SCAN+rVV10": [-3.73, -2.77, -2.58, -2.4], "optB88-vdW": [-3.79, -2.83, -2.64, -2.45], "RPBE": [-2.5, -1.54, -1.35, -1.16]}, "agreement": "The functionals agree on the sign at 300 °C, where they differ by up to 1.29 eV, or 58% of its mean size."}, "CH3OH": {"reaction": "CH3OH(g) → 1/4 CO2(g) + 3/4 CH4(g) + 1/2 H2O(g)", "electronic energy, and free energy at 200, 300 and 400 °C with each gas at 1 bar, in eV": {"rev-vdW-DF2": [-0.68, -0.99, -1.04, -1.09], "r²SCAN+rVV10": [-0.7, -1.01, -1.06, -1.11], "optB88-vdW": [-0.68, -0.99, -1.04, -1.1], "RPBE": [-0.78, -1.09, -1.15, -1.2]}, "agreement": "The functionals agree on the sign at 300 °C, where they differ by up to 0.11 eV, or 10% of its mean size."}}, "decomposition_in_the_gas": {"method": "Single points in Gaussian bases in our DFT code, on PBE0-D3(BJ) structures, for the single steps that a search with the learned potential OrbMol-v2 found likeliest. Saddles have transition-state theory's rates, and bonds that break without one a ceiling, from rejoining at every collision. The rates are for 10 Pa of the vapour in 100 Pa of N2, and are forward ones alone, so less is lost where the products rejoin. Surfaces, chains and routes of several steps aren't counted, and can be far faster. Against 5 measured rates of silanes' and aluminium alkyls' eliminations at high pressure, the rates were off by a mean factor of 18.1 in ωB97M-V, 19.8 in PBE0-D3(BJ) and 86.0 in r²SCAN-D4. As free-energy barriers, in ωB97M-V, 8 differences between them of over 0.2 eV (0.68 on average) were 29% off, and 100% had the right sign. So ωB97M-V missed our pass mark (tenfold, with differences under 50% off and 85% right in sign). No transition metal's rate was checked, nor the slowing at low pressure. These rates aren't in the simulation.", "Ru(acac)3": {"fastest_at_400_°C": "Ru(acac)3 → Ru(CH3C(O)CHCO)(acac)2 + CH3", "log10 of a ceiling on the calculated channels' forward rate per second at 200, 300 and 400 °C": {"ωB97M-V": [-11.2, -6.0, -2.2], "PBE0-D3(BJ)": [-10.8, -5.5, -1.7], "r²SCAN-D4": [-7.6, -3.1, 0.1], "ωB97M(2)": [-9.3, -4.5, -1.1]}}, "O2": {"fastest_at_400_°C": "O2 → 2 O", "log10 of a ceiling on the calculated channels' forward rate per second at 200, 300 and 400 °C": {"ωB97M-V": [-48.3, -38.7, -32.0], "PBE0-D3(BJ)": [-49.1, -39.4, -32.5], "r²SCAN-D4": [-51.4, -41.2, -34.1], "ωB97M(2)": [-47.9, -38.4, -31.7], "CCSD(T)": [-45.8, -36.6, -30.2]}}, "CH3OH": {"fastest_at_400_°C": "CH3OH → CH3 + OH", "log10 of a ceiling on the calculated channels' forward rate per second at 200, 300 and 400 °C": {"ωB97M-V": [-27.2, -20.1, -15.0], "PBE0-D3(BJ)": [-26.3, -19.3, -14.4], "r²SCAN-D4": [-24.5, -17.9, -13.2], "ωB97M(2)": [-27.5, -20.3, -15.2], "CCSD(T)": [-26.8, -19.7, -14.8]}}}}, "simulated_growth": {"about": "Simulated every 25 °C. Growth is the metal's atoms a nm² in the last cycle, and counts from 0.15. It's unlimited, as in chemical vapour deposition, if it's over 30 or if a dose of the precursor by itself still deposits over a quarter as much after 200 to 1,900 s of it, on the shared steps, which lack any traps or routes that this cycle's add. That deposit may then still be changing, by tenfold or more. What one reactant deposits otherwise is named at about that share, and etching is a net loss of the metal. Such rates assume an endless supply of gas. Self-limited growth needn't be saturated, since the cycle may clear the residues that stop a reactant by itself. A window is where growth is self-limited, the metal's share of the deposit is within 9 at.% of the film's, the precursor doesn't go on depositing with its residues, and no foreign solid is named. One is named only if it's favoured at the end of every dose (in unlimited growth, of the precursor's), among the elements and the incomplete set of compounds, nearly all binary, that were calculated. The face also has to hold over one atom a nm² of each of its foreign elements, even if only in whole ligands, so a solid may be favoured within a window too. Of several, the one that gains most for each of its atoms is named, though another may be more stable. Wherever growth passed those tests as self-limited, up to five cycles were also run with the precursor's dose 100 times as long, and likewise with that of any co-reactant with Al or Zn. The precursor's part of a deposit is its metal, and that co-reactant's is all the rest. Unless that part was then under 4.5 atoms a nm², or under 7.5 times the usual growth, whole runs followed with the dose 10 and 100 times as long, and one that swings gives its mean. A rise from one length to the next is steep if each usual dose's length adds over 0.15 atoms a nm², and over a quarter of the usual growth. Growth doesn't count as self-limited where that part passes 45 atoms a nm² (80 for the precursor on a metal, with a co-reactant of Si or B, or with one of Al or Zn where the precursor alone deposits under 0.15) with or after a steep rise, even if it then levels off. Where the hundredfold dose gave under 45, but over 13.5 and over 22.5 times the usual growth, a dose 1,000 times as long was run too, which counts only if its own rise is steep. All those runs start from the clean face, which a longer dose can poison sooner, so a rise can be missed. The amounts are given up to 400 °C, and not for the further runs. All four functionals put every checked deposition from a halide, a carbonyl or RuO4 too far uphill, by about half of its enthalpy's mean size, so a lack of growth, or etching, may be false even where they agree.", "doubt": "The precursor's carbon has no sink in the model's main runs, so any that stays shuts the face, and limits the growth by assumption. A lack of deposition by the precursor alone, or a window's upper end, is therefore no sign that it's stable. In the other limit, if its carbon can also become graphite with no barrier, which may be too easy, the precursor alone first goes on depositing at 175 °C in rev-vdW-DF2. Only bare C atoms and chains become graphite, so any other fragments can jam the face, and delay that by over 100 K. RuO2 leaves as fast as its vapour pressure in the model allows at 500 °C in RPBE. That rate is an upper bound, and the pressure can be several powers of ten off, so any etching, onset or end of growth there is unsure. Up to 400 °C the film is etched as RuO4 in only some functionals (325 to 400 °C in RPBE), so that may be their error.", "rev-vdW-DF2": {"outcomes": {"50 to 75 °C": "no growth of Ru, with solid RuO2 favoured", "100 to 175 °C": "no growth of Ru", "200 to 575 °C": "self-limited growth", "600 to 650 °C": "no growth of Ru"}, "°C": [100, 150, 200, 250, 300, 350, 400], "Ru in a cycle": [0.021, 0.077, 0.61, 1.2, 1.1, 0.56, 0.44], "Ru from the precursor alone, with no sink for its carbon": [0, 0, 0, 0, 0, 0, 0], "Ru from the precursor alone, if its residues can form solids, and its carbon graphite, with no barrier": [0, 0.025, 0.96, 15, 150, 1100, 6000], "C left in broken ligands by its first dose": [9.2, 10, 16, 13, 11, 9.0, 7.7], "at_175_°C_where_the_cycles_give_no_growth": {"left_on_each_nm2": {"CO*": 11, "O*": 6.8, "H*": 0.078, "CCO*": 0.056}, "most_limiting_step": "CO* → CO(g), in the dose and purge of Ru(acac)3. Its barrier on the bare face is 2.03 eV. Made ten times faster both ways, it raises the growth a few cycles later from 0.15 to 0.59, the most of 36 tried that pile up no residue. Over the last 20 of 200 more cycles the mean growth is 0.59 with that haste, and 0.15 without."}}, "r²SCAN+rVV10": {"outcomes": {"50 to 125 °C": "no growth of Ru, with solid RuO2 favoured", "150 to 200 °C": "no growth of Ru", "225 to 650 °C": "self-limited growth"}, "°C": [100, 150, 200, 250, 300, 350, 400], "Ru in a cycle": [0, 0.032, 0.095, 1.0, 1.3, 1.0, 0.7], "Ru from the precursor alone, with no sink for its carbon": [0, 0.0057, 0, 0, 0, 0, 0], "Ru from the precursor alone, if its residues can form solids, and its carbon graphite, with no barrier": [0, 0.0072, 0.12, 2.3, 28, 240, 1400], "C left in broken ligands by its first dose": [9.2, 9.1, 10, 15, 12, 12, 11], "at_200_°C_where_the_cycles_give_no_growth": {"left_on_each_nm2": {"CO*": 11, "O*": 7.8, "H*": 1.3, "CH*": 0.11}, "most_limiting_step": "CO* → CO(g), in the dose and purge of Ru(acac)3. Its barrier on the bare face is 2.22 eV. Made ten times faster both ways, it raises the growth a few cycles later from 0.095 to 0.43, the most of 31 tried that pile up no residue. Over the last 20 of 200 more cycles the mean growth is 0.43 with that haste, and 0.095 without."}}, "optB88-vdW": {"outcomes": {"50 to 100 °C": "no growth of Ru, with solid RuO2 favoured", "125 °C": "no growth of Ru", "150 to 550 °C": "self-limited growth", "575 to 600 °C": "no growth of Ru", "625 to 650 °C": "etching"}, "°C": [100, 150, 200, 250, 300, 350, 400], "Ru in a cycle": [0, 0.23, 0.9, 1.2, 0.91, 0.45, 0.35], "Ru from the precursor alone, with no sink for its carbon": [0, 0.013, 0, 0, 0, 0, 0], "Ru from the precursor alone, if its residues can form solids, and its carbon graphite, with no barrier": [0, 0.043, 1.3, 14, 160, 1000, 5100], "C left in broken ligands by its first dose": [9.1, 9.3, 13, 11, 9.2, 8.0, 7.0], "at_125_°C_where_the_cycles_give_no_growth": {"left_on_each_nm2": {"O*": 11, "Ru(CH3C(O)CHC(CH2)O)(acac)*": 1.2, "CO*": 0.27, "H*": 0.14}, "most_limiting_step": "Ru(CH3C(O)CHC(CH2)O)(acac)* → Ru(acac)* + CH3C(O)CHC(CH2)O*, in the dose and purge of O2. Its barrier on the bare face is 1.33 eV. Made ten times faster both ways, it raises the growth a few cycles later from 0.042 to 0.23, the most of 29 tried that pile up no residue. Over the last 20 of 200 more cycles the mean growth is 0.23 with that haste, and 0.042 without."}}, "RPBE": {"outcomes": {"50 to 300 °C": "no growth of Ru, with solid RuO2 favoured", "325 to 650 °C": "etching"}, "°C": [100, 150, 200, 250, 300, 350, 400], "Ru in a cycle": [0, 0, 0, 0, -0.024, -1.0, -1.1], "Ru from the precursor alone, with no sink for its carbon": [0, 0, 0, 0, 0, 0, 0], "Ru from the precursor alone, if its residues can form solids, and its carbon graphite, with no barrier": [0, 0, 0, 0, 0, 0, 0], "C left in broken ligands by its first dose": [0, 0, 0, 0, 0, 0, 0], "at_300_°C_where_the_cycles_give_no_growth": {"left_on_each_nm2": {"O*": 14}}}, "rev-vdW-DF2, if every adsorbate crowds every other": {"50 to 175 °C": "no growth of Ru, with solid RuO2 favoured", "200 to 275 °C": "no growth of Ru, with solid C favoured", "300 to 375 °C": "no growth of Ru, with solid RuO2 favoured", "400 °C": "self-limited growth", "425 to 500 °C": "no growth of Ru, with solid RuO2 favoured", "525 to 650 °C": "etching"}}, "one_simulated_cycle": {"about": "Cycle 3 of rev-vdW-DF2's simulation at 300 °C, on each nm². Only the largest amounts are given.", "doses": [{"dose": "Ru(acac)3", "gases_given_off_less_taken_up": {"H2(g)": 9.3, "CO(g)": 8.0, "Ru(acac)3(g)": -1.1}, "left_after_its_purge": {"O*": 3.8, "CHC*": 2.3, "C2*": 2.0, "CH*": 1.4, "C*": 0.88}}, {"dose": "O2", "gases_given_off_less_taken_up": {"O2(g)": -17, "CO2(g)": 11, "H2(g)": 1.8, "H2O(g)": 0.028}, "left_after_its_purge": {"O*": 16}}, {"dose": "CH3OH", "gases_given_off_less_taken_up": {"H2(g)": 350, "CH3OH(g)": -180, "CO(g)": 160, "CO2(g)": 13, "H2O(g)": 0.038, "HCHO(g)": 0.0099}, "left_after_its_purge": {"O*": 3.8, "CO*": 1.6, "C*": 1.3}}]}, "simulated_window_up_to_400_°C": {"rev-vdW-DF2": "200 to 400 °C", "r²SCAN+rVV10": "225 to 400 °C", "optB88-vdW": "150 to 400 °C", "RPBE": "none", "agreement": "The functionals disagree on whether there is one.", "rev-vdW-DF2, if every adsorbate crowds every other": "400 °C", "what the precursor's own deposition leaves of each window if its carbon can also become graphite with no barrier": {"rev-vdW-DF2": "none", "r²SCAN+rVV10": "none", "optB88-vdW": "150 °C"}, "caveat": "Within rev-vdW-DF2's window, a long dose of the precursor by itself favours solid C. It might go on decomposing on that solid, which the model can't show, so a real window may end far lower.", "solids_within_a_cycle": "At 300 °C rev-vdW-DF2 favours solid C after Ru(acac)3, by 0.82 eV an atom; and RuO2 after O2, by 0.68 eV an atom; and C after CH3OH, by 0.35 eV an atom. The model keeps such atoms on top, for another dose to remove, so a real film may be less pure, or that solid."}}